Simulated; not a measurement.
{"formula": "V4SiC2", "space_group": "Cmcm", "property": "vacancy", "of": {"defect": "Si vacancy", "charge": 0}, "method": {"name": "r²SCAN supercell, relaxed in a fixed cell", "program": "dft", "known_error": "In 25 pure metals the vacancy's energy was 0.3 eV from the measured one on average and up to 1.1 eV off; no alloy or metallic compound was checked, and of magnetic compounds only two oxides, whose O vacancies were 0.3 and 0.9 eV too high."}, "notes": ["It is in a supercell of 98 atoms that repeats every 9.7 Å.", "In the compound the chemical potential of Si is at most its element's, and wherever it is lower, the vacancy costs less by as much."], "structure": {"cell": {"a": 3.036, "b": 9.735, "c": 10.282}, "sites": [["V", "4a", 0, 0, 0], ["V", "4c", 0, 0.4183, 0.25], ["V", "8f", 0, 0.2633, 0.6079], ["Si", "4c", 0, 0.108, 0.25], ["C", "8f", 0, 0.3642, 0.0609]], "relaxed_in": "r²SCAN", "starting_structure": "a calculated one from the Alexandria database"}, "values": {"formation_energy_with_its_atom_put_in_its_element_eV": 1.99, "the_same_with_no_atom_moved_eV": 2.37, "element_as": "Si (space group Fd-3m)", "change_of_net_moment_muB": 0.0}, "ground_state": {"method": "r²SCAN", "program": "dft", "energy_above_hull_meV_per_atom": 54, "magnetic_order": "none"}, "notes_on_the_results": {"notes": ["Relaxing moves the nearest atoms: 8 V by between 0.06 Å inwards and 0.16 Å outwards.", "A learned potential (PET-OMat) gave DFT its first guess, and found no other low minimum by pushing the atoms around this vacancy."]}, "run_times": {"this_property": ["The learned potential PET-OMat, relaxations of a supercell with a vacancy (97 atoms, 1 defect position): 47 s on 16 vCPUs (AMD EPYC).", "r²SCAN relaxation in a fixed cell, 2 runs (3×3×3 k-mesh): 71 s (98 atoms, 4 steps) and 73 s (97 atoms, 5 steps) on 16 vCPUs (AMD EPYC).", "r²SCAN single point, 6 runs: from 14 s (14 atoms, 189 k-points) to 3.3 min (97 atoms, 144 k-points) on 16 vCPUs (AMD EPYC), summing to 11 min.", "Together these used 3.7 vCPU-hours.", "Its runs, timed or not, include those on the perfect crystal, but not any shared ones behind its element's energy."]}}